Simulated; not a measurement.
{"formula": "GaAlAs2", "space_group": "P-4m2", "property": "point defect", "of": {"defect": "interstitial H"}, "method": {"name": "HSE06 supercell at one k-point, with the atoms relaxed from where r²SCAN left them after a search in PBEsol, and corrected for its size, with r²SCAN's changes of energy in a larger supercell of 96 atoms", "program": "VASP 6.6.1, with our DFT code for the band gap and the permittivities, and pydefect 0.10.1 for the correction", "known_error": "Hydrogen's levels were 0.09 eV from measured ones on average in eight semiconductors; those tests had no larger supercell and no relaxation in the hybrid."}, "notes": ["Charges from +1 to −1 were calculated, in a supercell of 48 atoms whose images lie 10.6 Å apart. There, at one mean-value k-point, away from Γ, VASP relaxed 15 defect structures with PBEsol, and then, with r²SCAN, the best at each charge that the defect held. A relaxation stops, often at its first step in the second functional, once it is predicted to gain under 4 meV more in the first or 8 meV in the second, and that gain is counted. One that runs out of steps may have up to 50 meV left. The size correction (after Kumagai and Oba) uses a static permittivity of 11.7 to 11.8 by axis.", "Only its likeliest places were calculated, so a lower one may have been missed. Only the nearest neighbours are listed, so longer bonds may be left out.", "The remaining notes are on the crystal's structure and ground state.", "The gap in r²SCAN is typically 20 to 30% too narrow, by our tests."], "caution": "Some of these results are doubtful; see the notes after them.", "structure": {"cell": {"a": 4.013, "c": 5.668}, "sites": [["Ga", "1a", 0, 0, 0], ["Al", "1c", 0.5, 0.5, 0.5], ["As", "2g", 0, 0.5, 0.2507]], "relaxed_in": "r²SCAN", "starting_structure": "an ordered model of a disordered alloy, made by putting other elements into a structure from the Materials Project or the Crystallography Open Database and relaxing it with the learned potential PET-OMat"}, "values": {"host_band_gap_eV": 1.84, "stable_charges": [1, -1], "transition_levels": [{"charges": "+1/-1", "above_valence_band_eV": 0.9, "below_conduction_band_eV": 0.94}]}, "ground_state": {"method": "r²SCAN", "program": "our DFT code", "energy_above_hull_meV_per_atom": 4, "magnetic_order": "none"}, "notes_on_the_results": {"notes": ["VASP then relaxed the perfect cell and four of the defect's structures in HSE06, on the same lattice. The perfect cell's atoms hardly moved. The valence-band top is the perfect cell's highest level, moved by r²SCAN's step from its k-point to the true top, and the gap of 1.8 eV is HSE06's by our DFT code.", "With r²SCAN, VASP also relaxed the states that are stable or nearly so in a larger supercell, of 96 atoms whose images lie 13.9 Å apart, and corrected them likewise. That changed their energies by −0.02 eV at +1, +0.02 eV at 0 and +0.02 eV at −1. HSE06 wasn't run in that cell, and its energies at those charges are given the same changes.", "As the Fermi level rises through the gap, the defect's charge goes from +1 to −1. (+1/−1) lies 0.90 eV above the valence-band top and 0.94 eV below the conduction-band bottom. It takes more than one electron at once (negative U), and there the charge 0 lies 0.56 eV higher.", "Counting from the valence-band top, the study from r²SCAN's energies, in the same gap, has (+1/−1) at 0.81 eV.", "At a charge of +1, it has 1 As at 1.55 Å and 1 Al at 1.83 Å. At a charge of −1, it has 2 Al at 1.84 Å.", "The defect's own relaxation in HSE06 gained 0.02 eV at +1, 0.02 eV at 0 and 0.01 eV at −1.", "From H₂ gas at 1000 K and 1 bar, whatever else that would form, H⁺ costs 1.29 eV with the Fermi level at the valence-band top.", "Another form of this crystal is 1 meV per atom lower, so this one may be unstable to a distortion that this supercell can't hold."]}, "run_times": {"this_property": ["Our DFT code, r²SCAN single point (4 atoms, 96 k-points): 5 s on 4 vCPUs (AMD EPYC).", "Our DFT code, HSE06 single point with band energies (4 atoms, 245 k-points, bands at 2 k-points): 21 s on 16 vCPUs (AMD EPYC).", "Our DFT code, r²SCAN single point with band energies (4 atoms, 245 k-points, bands at 4 k-points): 5 s on 4 vCPUs (AMD EPYC).", "Our DFT code, r²SCAN DFPT Γ-point phonons, permittivity and Born charges with their ground state (4 atoms, 150 k-points, 968-point k-mesh for the density and further k-points of its own for the field's response): 52 s on 4 vCPUs (AMD EPYC).", "pydefect, finite-size charge corrections, 23 runs: 2 to 4 s each on 4 vCPUs (AMD EPYC), summing to 55 s.", "Its runs, timed or not, include those on the perfect crystal, and the semilocal search for the defect's structures."]}}